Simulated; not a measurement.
{"formula": "Ba3NiNb2O9", "space_group": "P-3m1", "property": "surface energy and band edges", "of": {"face": "(0 0 0 1)", "termination": "half a plane of Ni, with BaO3 at 1.22 Å beneath it as cut"}, "method": {"name": "r²SCAN+U (U = 2.4 eV on Ni) on a slab", "program": "dft", "known_error": "Magnets with a gap are untested, and on ten faces of other crystals ionisation energies were on average 0.8 eV too low in r²SCAN and 0.4 eV off in HSE06, and up to 1.7 and 1.1 too low. No slab in those tests had a U."}, "notes": ["The slab was started in the crystal's magnetic order, and no other was tried at the face.", "The band edges are the crystal's own, and leave out the face's states in the gap.", "The moments are sizes, for each element's outermost atoms, however deep those lie. Each is within a sphere whose radius is about 0.4 of its atom's shortest bond, so a change in that bond at the face changes the value by that alone.", "The cut leaves half of one plane on each side, and a face that ends in a whole plane can have very different values.", "The cut breaks 20.8 Ba–O (2.89 Å) and 10.4 Ni–O (2.11 Å) bonds per nm², for the two new faces together.", "With a U, the d or f electrons at a face may have several states, and no other was sought.", "The slab is bare and stoichiometric. A learned potential (PET-OMat) chose its cut and starting positions, from which r²SCAN+U relaxed it, with its middle held. A reconstruction may have been missed.", "The remaining notes are on the crystal's structure and ground state.", "In our tests on oxides of divalent Mn or Ni, the gap in r²SCAN with a U was mostly too narrow, by up to 1.8 eV.", "r²SCAN+U can choose the wrong magnetic order, or give one to a crystal that really has none."], "structure": {"cell": {"a": 5.767, "c": 7.084}, "sites": [["Ba", "1a", 0, 0, 0], ["Ba", "2d", "1/3", "2/3", 0.3357], ["Ni", "1b", 0, 0, 0.5], ["Nb", "2d", "1/3", "2/3", 0.8214], ["O", "3e", 0.5, 0, 0], ["O", "6i", 0.1713, 0.8287, 0.6741]], "relaxed_in": "r²SCAN+U (U = 2.4 eV on Ni)", "starting_structure": "a calculated one from the Open Quantum Materials Database", "slab": {"atoms": 90, "thickness_A": 21.3, "surface_cell": {"a": 5.77, "b": 9.99, "gamma": 90.0}}}, "values": {"surface_energy_J_per_m2": 1.08, "ionisation_energy_eV": 4.63, "electron_affinity_eV": 1.28, "gap_at_face_eV": 2.64, "empty_surface_states_below_conduction_bottom_eV": 0.71, "tensile_surface_stress_averaged_over_directions_N_per_m": -1.4, "outer_atoms_move_out_from_slab_middle_A": {"Ni": -0.55}, "moment_within_spheres_of_topmost_atoms_μB": {"Ni": 1.5}, "their_moment_within_spheres_in_the_crystal_μB": {"Ni": 1.73}}, "ground_state": {"method": "r²SCAN+U", "program": "dft", "energy_above_hull_meV_per_atom": 0, "magnetic_order": "antiferromagnetic"}, "notes_on_the_results": {"notes": ["A calculation of the band edges in HSE06 failed."]}, "run_times": {"this_property": ["The learned potential PET-OMat, first guess at the structure, which DFT may not use (30 atoms): 11 s on 4 vCPUs (AMD EPYC).", "The learned potential PET-OMat, screening and relaxations of candidate slabs, 4 runs: from 73 s (at most 96 atoms, 1 face) to 4.8 min (at most 96 atoms, 8 faces) on 16 vCPUs, summing to 13 min.", "r²SCAN+U relaxation in a fixed cell, 6 runs (spin-polarised, cell with vacuum): from 89 s (60 atoms, 6 k-points, 6 steps) to 6.6 min (150 atoms, 4 k-points, 7 steps) on 16 vCPUs (AMD EPYC), summing to 19 min.", "r²SCAN+U single point, 14 runs (spin-polarised): from 9 s (30 atoms, 40 k-points) to 7.6 min (150 atoms, 6 k-points, cell with vacuum) on 16 vCPUs (AMD EPYC), summing to 30 min.", "r²SCAN+U single point (150 atoms, 30 k-points, spin-polarised, cell with vacuum): 40 min on 32 vCPUs (Intel Xeon).", "r²SCAN+U single point with band energies, 5 runs (spin-polarised): from 10 s (30 atoms, 18 k-points, bands at 1 k-point) to 14 min (150 atoms, 6 k-points, bands at 14 k-points, cell with vacuum) on 16 vCPUs (AMD EPYC), summing to 27 min.", "HSE06 single point with band energies (30 atoms, 18 k-points, bands at 4 k-points, spin-polarised): 60 s on 16 vCPUs (AMD EPYC).", "HSE06 single point (60 atoms, 3 k-points, spin-polarised, cell with vacuum): 36 min on 16 vCPUs (AMD EPYC).", "HSE06 single point (90 atoms, 4 k-points, spin-polarised, cell with vacuum): 6.3 h on 32 vCPUs (Intel Xeon).", "HSE06 single point, unfinished (60 atoms, 6 k-points, spin-polarised, cell with vacuum): 10 h on 16 vCPUs (AMD EPYC).", "Together these used 417 vCPU-hours.", "These runs were for 3 cuts of its faces together."]}}